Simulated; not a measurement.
{"formula": "BaCu2S2", "space_group": "I4_1/amd", "property": "band gap under pressure", "method": {"name": "r²SCAN, from cells of slightly less and more volume with the shape and atoms relaxed, at 0 K", "program": "dft", "known_error": "In our tests of r²SCAN on nine mostly stiff crystals without moments, the gap's dE/d ln V was on average 1.0 eV from the measured one and its dE/dP 7 meV per GPa, though a soft crystal's error per GPa can be many times that."}, "notes": ["The remaining notes are on the crystal's structure and ground state.", "r²SCAN puts Cu's and Ag's filled d levels too high, so such a compound's gap is typically 0.6 to 1.1 eV too narrow, and can close."], "caution": "Some of these results are doubtful; see the notes after them.", "values": {"gap_slope_with_pressure_meV_per_GPa": -23.5, "gap_slope_with_log_volume_eV": 0.95, "least_direct_gap_slope_with_log_volume_eV": 1.11, "hydrostatic_bulk_modulus_GPa": 40.5}, "structure": {"origin_choice": 2, "cell": {"a": 6.396, "c": 12.222}, "sites": [["Ba", "4a", 0, 0.75, 0.125], ["Cu", "8d", 0, 0, 0.5], ["S", "8e", 0, 0.25, 0.1337]], "relaxed_in": "r²SCAN", "starting_structure": "a guess, made by putting other elements into another crystal's structure, and relaxing or resizing it with learned potentials"}, "ground_state": {"method": "r²SCAN", "program": "dft", "energy_above_hull_meV_per_atom": 49, "band_gap_eV": 1.79, "magnetic_order": "none"}, "notes_on_the_results": {"notes": ["With 2% less and more volume (steps of 0.02 in ln V), and the shape and atoms relaxed, the pressure changes by +0.85 and −0.77 GPa, which is a bulk modulus of 40.5 GPa. Each 1% of volume changes a by 0.42% and c by 0.16%.", "The r²SCAN gap changes by −20 meV when squeezed and by +18 meV when stretched, so dE/d ln V is 0.95 eV and dE/dP is −23.5 meV per GPa.", "The least direct gap changes by −24 meV when squeezed and by +21 meV when stretched, so its dE/d ln V is 1.11 eV and its dE/dP is −27.5 meV per GPa.", "A slope of under 1 eV in the volume is within the method's error, so even its sign is unsure.", "The remaining notes are on the crystal's structure and ground state.", "The crystal lies 49 meV per atom above another structure of this formula, one from our own calculations in space group P2_1/c.", "Another structure of this formula, a measured one (COD 1521193) in space group Pnma, lies 39 meV per atom below the crystal."]}, "run_times": {"this_property": ["r²SCAN relaxation in a fixed cell, 2 runs (10 atoms, 147 k-points): 10 s (1 step) and 10 s (2 steps) on 4 vCPUs (AMD EPYC).", "r²SCAN relaxation in a fixed cell, 3 runs (10 atoms, 147 k-points): from 6 s (1 step) to 8 s (3 steps) on 16 vCPUs (AMD EPYC), summing to 21 s.", "r²SCAN single point with band energies, 3 runs (10 atoms, 36 k-points, bands at 31 k-points): 9 to 12 s each on 4 vCPUs (AMD EPYC), summing to 33 s.", "Together these used 9.1 vCPU-minutes."]}}